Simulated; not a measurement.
{"formula": "CaCr2Al20", "space_group": "Fd-3m", "property": "magnetocrystalline anisotropy and orbital moments", "method": {"name": "r²SCAN with spin–orbit coupling, by second variation with a local stand-in for r²SCAN's exchange–correlation kernel in the spins' response", "program": "dft", "known_error": "We haven't tested its orbital moments against measurements."}, "notes": ["Orbital moments are means over a site's atoms, within atomic spheres, in second variation, and positive where parallel to the atom's spin.", "The finest k-mesh has 64 points, with 388 empty bands and a smearing of 0.1 eV.", "An element's sites are numbered as they come in the structure.", "The remaining notes are on the crystal's structure and ground state.", "r²SCAN puts the magnetic metals Cr, Fe and Co too low in energy beside many of their compounds, so one that has been made can seem unstable, most of all where that element is among its competing phases.", "r²SCAN can give a metal moments that are too large, or that the real one lacks, and can choose the wrong order."], "structure": {"origin_choice": 2, "cell": {"a": 14.382}, "sites": [["Ca", "8a", 0.125, 0.125, 0.125], ["Cr", "16d", 0.5, 0.5, 0.5], ["Al", "16c", 0, 0, 0], ["Al", "48f", 0.4884, 0.125, 0.125], ["Al", "96g", 0.0584, 0.0584, 0.3262]], "relaxed_in": "r²SCAN", "starting_structure": "a calculated one from the Materials Project"}, "values": {"anisotropy_constant_MJ_per_m3": null, "spin_magnetisation_T": 0.1, "orbital_moments_μB": {"spins along a": {"Cr": -0.008}}}, "ground_state": {"method": "r²SCAN", "program": "dft", "energy_above_hull_meV_per_atom": 6, "magnetic_order": "ferromagnetic"}, "notes_on_the_results": {"notes": ["Spin–orbit coupling is added to the collinear state by second variation. In r²SCAN the spin moments within atomic spheres are Cr 1.73, Al2 −0.03 μB.", "The crystal and its order are cubic, so to second order in the coupling no direction is favoured. The fourth-order constant that is left isn't calculated. In a metal it is usually some hundredths of a MJ/m³, but can be much more where an atom has a large orbital moment."]}, "run_times": {"this_property": ["r²SCAN single point with force-theorem magnetic anisotropy (46 atoms, 4×4×4 k-mesh, spin-polarised): 74 s on 16 vCPUs (AMD EPYC)."]}}